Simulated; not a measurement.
{"formula": "RbTlI2", "space_group": "R-3m", "property": "effective masses", "method": {"name": "r²SCAN+rVV10 without spin–orbit coupling or phonons, as the bare bands' conductivity masses, averaged over each edge's carriers at 300 K", "program": "The DFT code and BoltzTraP2 26.3.1", "known_error": "Without spin–orbit coupling, masses in compounds of Tl, Pb, Bi, Po or At can be far off, and in our tests on two lead chalcogenides were about four times the measured ones or more."}, "notes": ["A carrier's mass is the harmonic mean over directions.", "The distance to the next band is the least at one k-point, among the states within 0.1 eV of the edge.", "Spin–orbit coupling on its heavy atoms can change the masses markedly.", "Coordinates of k are in the reciprocal axes of the conventional cell.", "The remaining notes are on the crystal's structure and ground state.", "Without spin–orbit coupling, the gap in r²SCAN+rVV10 of a halide of Tl or Pb is typically about 10% too narrow.", "With spin–orbit coupling a gap in r²SCAN+rVV10 is usually too narrow, so it needn't be nearer the real one than the gap without."], "values": {"electron_mass_mₑ": 0.45, "electron_masses_by_direction_mₑ": {"in the ab plane": 0.35, "along c": 1.2}, "electron_density_of_states_mass_mₑ": 0.49, "effective_density_of_conduction_states_at_300_K_per_cm3": 8.7e+18, "conduction_bottom_at": "zone-boundary point k = (0, 0, 1.5)", "distance_to_the_next_conduction_band_eV": 1.3, "hole_mass_mₑ": 2.9, "hole_masses_by_direction_mₑ": {"in the ab plane": 2.9, "along c": 2.8}, "hole_density_of_states_mass_mₑ": 4.8, "effective_density_of_valence_states_at_300_K_per_cm3": 2.6e+20, "valence_top_at": "zone-boundary point k = (0, 0, 1.5)", "distance_to_the_next_valence_band_eV": 0.52}, "structure": {"cell": {"a": 5.037, "c": 24.784}, "sites": [["Rb", "3a", 0, 0, 0], ["Tl", "3b", 0, 0, 0.5], ["I", "6c", 0, 0, 0.2462]], "relaxed_in": "r²SCAN+rVV10", "starting_structure": "a calculated one from the Alexandria database"}, "ground_state": {"method": "r²SCAN+rVV10", "program": "dft", "energy_above_hull_meV_per_atom": 18, "magnetic_order": "none"}, "run_times": {"this_property": ["r²SCAN+rVV10 single point with band energies, 3 runs (4 atoms, 50 k-points): from 8 s (bands at 35 k-points) to 13 s (bands at 206 k-points) on 4 vCPUs (Intel Xeon), summing to 29 s.", "r²SCAN+rVV10 single point with band energies, 3 runs (4 atoms, 50 k-points): from 5 s (bands at 255 k-points) to 7 s (bands at 320 k-points) on 16 vCPUs (Intel Xeon), summing to 17 s.", "BoltzTraP2, band interpolation and Boltzmann transport (4 atoms, 2 bands, 507 irreducible k-points): 18 s on 4 vCPUs (AMD EPYC).", "Together these used 7.7 vCPU-minutes."]}}